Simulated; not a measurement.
{"material": "P6/mmm ThIr₅(0001) on Pnma GeSe(100)", "family": "metals on semiconductors and insulators", "design": {"substrate": "GeSe", "film": "ThIr5", "fit": 1}, "method": "One abrupt interface between two stoichiometric slabs in vacuum, at 0 K, with the film strained to the substrate. Indices are on the axes of each space group's standard setting. Each crystal was relaxed beforehand in r²SCAN+rVV10 in VASP. The learned potential PET-MAD ranked its faces and endings, and with D3 chose the arrangement, and but for magnetic metals and some other magnets set the film's thinning and inner displacements and each slab's far face, which DFT holds as they are. r²SCAN+rVV10 in our DFT code (PAW, 480 eV, dipole correction) relaxed up to 6 Å on each side of the interface, and the same atoms of each slab alone, for up to three pairs of endings. The values are those of the pair with the highest work of separation less the cost of its two cuts, which is the potential's less what the bare slabs gain in DFT. Band edges are those of the unstrained bulk crystals in HSE06, plus any spin–orbit shift from r²SCAN in VASP, lined up by the atoms' potentials in each slab's middle, and followed to the interface along any field there.", "check_against_measurements": {"summary": "The barriers were compared with published measurements on 249 pairs, whatever face was measured and with a pair's two barriers related by its measured gap, and were 0.45 eV off for electrons and 0.53 for holes (root mean square), with the largest misses on wide gaps. Their differences between two substrates under one metal beat predicting none, though for electrons only narrowly without the gaps of over 5 eV, but those between two metals on one substrate didn't: they were 0.44 eV off against 0.38, though 70% of those measured at 0.2 eV or more had the right sign. The works were compared with those of 62 pairs, mostly from liquid drops on ceramics or glass and then raised by 28% (the median by which the solid metals' calculated surface energies exceed their liquids' measured surface tensions), and were 0.76 J/m² too high on average, most of all on nitrides, SiC and diamond, and their differences were worse than predicting none (1.04 against 0.54 J/m²). The dipole is unchecked. Where two metals' barriers were calculated to differ by 0.65 eV or more, the measured difference was typically a third of that, so a ranking of metals is the calculation's, and may not hold in real contacts. The 25 electron barriers that were calculated at 0.6 eV or less, with 1.5 eV or more for holes, were 0.5 eV too low on average. About a fifth of the library was added after this comparison: most of its magnets, ordered alloys and semimetals, every crystal of over 24 atoms, and those with Pr, Nd or a noble gas. Eleven electron barriers with those metals, seven of them Cr's, were then 0.77 eV off, or 0.43 without Cr on BN, which was 2.2 eV too low. Three more were stopped unfinished.", "properties": {"electron barrier": {"bar": "missed, with an error in a change of substrate of 0.63 eV, against a bar of 0.40 and 1.31 for predicting no change", "least_change_taken_as_resolved": "0.65 eV"}, "hole barrier": {"bar": "missed, with an error in a change of substrate of 0.80 eV, against a bar of 0.40 and 1.71 for predicting no change", "least_change_taken_as_resolved": "0.8 eV"}}, "failed": {"a barrier's change between two metals on one substrate": "an error of 0.44 eV, against a bar of 0.40 and 0.38 for predicting no change", "work of separation": "an error in a change of 1.04 J/m², against a bar of 0.45 and 0.54 for predicting no change"}}, "known_limit": "Against measurements of liquid metals on crystals with a gap, this method's works of separation did worse than predicting no change. They are those of ideal, clean faces, and can be many times the measured ones, above all on diamond, SiC and nitrides.", "warnings": ["Nothing tests how far the two crystals would react in time, or whether this interface could be grown. Other faces, endings or oxygen contents can give very different values."], "caution": "Some of these results are doubtful; see the notes after them.", "substrate": {"formula": "GeSe", "space_group": "Pnma", "lattice_lengths_A": [10.904, 3.785, 4.571], "face": "(100)", "cells_in_the_ending": 1, "outer_planes_before_relaxing": "GeSe, GeSe at 2.6 Å", "on_the_relaxed_bare_face": "each element's outermost atom lies at a depth of 0.0 Å for Ge and 0.2 Å for Se", "hse06_gap_eV": 1.33, "r2scan_rvv10_gap_without_spin_orbit_coupling_eV": 1.04, "spin_orbit_coupling_included": true, "bare_ionisation_energy_eV": 4.97, "bare_electron_affinity_eV": 3.63}, "film": {"formula": "ThIr5", "space_group": "P6/mmm", "lattice_lengths_A": [5.281, 5.281, 4.333], "face": "(0001)", "cells_in_the_ending": 1, "outer_planes_before_relaxing": "Ir₃, ThIr₂ at 2.2 Å", "on_the_relaxed_bare_face": "each element's outermost atom lies at a depth of 0.0 Å for Ir and 2.1 Å for Th", "note": "The lattice lengths are the unstrained crystal's, and the bare levels the strained film's.", "bare_work_function_eV": 5.43}, "fit": "3 cells of ThIr₅(0001) on 4 of GeSe(100), with [01-10] along [021], in 69.2 Å² and 134 atoms; the film is strained by −0.1% and −4.4% in the plane and +1.7% along its normal", "values": {"electron_barrier_eV": 0.56, "hole_barrier_eV": 0.77, "work_of_separation_J_per_m2": 2.51, "shortest_distance_across_A": 2.36, "interface_dipole_eV": 1.24}, "standard_errors": {}, "definitions": {"electron_barrier_eV": "The substrate's conduction edge less the Fermi level.", "hole_barrier_eV": "The Fermi level less the substrate's valence edge.", "work_of_separation_J_per_m2": "The energy to part the interface into two relaxed slabs, with the film still strained.", "shortest_distance_across_A": "The shortest distance between an atom of the substrate and one of the film.", "interface_dipole_eV": "How far joining raises the film's levels against the substrate's, from where a common vacuum level puts them."}, "search": ["the learned potential PET-MAD, with D3's dispersion, relaxed 32 placings of 2 pairs of endings, and has a work of separation of 2.76 J/m² for this one", "GeSe ends, before relaxing and in one cell of its face, in GeSe, GeSe at 2.6 Å", "ThIr₅ ends, before relaxing and in one cell of its face, in Ir₃, ThIr₂ at 2.2 Å"], "other_endings": ["in the same DFT with ThIr₅ ending in ThIr₂, Ir₃ at 2.2 Å, which ranks 0.46 J/m² behind: electron barrier 0.21 eV, hole barrier 1.13 eV, dipole +0.83 eV and work of separation 2.12 J/m², with a bare work function of 4.67 eV for ThIr₅ and Ir–Ge nearest across (its joined cell's furthest atom, of Ge, moved 1.51 Å; less sure, for charge in r²SCAN's own bands, a rearranged joined cell and a slab that may have changed form)"], "bonding": "shortest distance across 2.36 Å (Ir–Ge, the film's atom first); contacts within 1.17 times their covalent radii and 0.7 Å of both atoms' shortest: Ir–Ge 20.2 per nm² at 2.36–3.02 Å, Ir–Se 10.1 per nm² at 2.45–2.62 Å", "structure": {"cell_A": [[7.571, 4.571, 0.0], [-7.571, 4.571, 0.0], [0.0, 0.0, 51.2]], "symbols": "Ge Se Se Ge Ge Se Se Ge Ge Se Se Ge Ge Se Se Ge Ge Se Se Ge Ge Se Se Ge Ge Se Se Ge Ge Se Se Ge Ge Se Se Ge Ge Se Se Ge Ge Se Se Ge Ge Se Se Ge Ge Se Se Ge Ge Se Se Ge Ge Se Se Ge Ge Se Se Ge Ge Se Se Ge Ge Se Se Ge Ge Se Se Ge Ge Se Se Ge Th Ir Ir Ir Ir Ir Th Ir Ir Ir Ir Ir Th Ir Ir Ir Ir Ir Th Ir Ir Ir Ir Ir Th Ir Ir Ir Ir Ir Th Ir Ir Ir Ir Ir Th Ir Ir Ir Ir Ir Th Ir Ir Ir Ir Ir Th Ir Ir Ir Ir Ir", "substrate_atoms": 80, "positions_from_the_learned_potential_A": [[-0.95, 7.39, 6.73], [4.73, 4.54, 6.94], [-0.95, 6.83, 9.21], [-2.84, 5.12, 9.42], [6.62, 4.04, 12.25], [-2.84, 6.91, 12.52], [-0.95, 4.62, 14.74], [-2.84, 6.33, 15.01], [-0.95, 7.39, 17.7], [4.73, 4.52, 17.97], [-0.95, 6.81, 20.2], [-2.84, 5.1, 20.46], [6.62, 4.04, 23.15], [-2.84, 6.91, 23.42], [-0.95, 4.62, 25.65], [-2.84, 6.33, 25.92], [-0.83, 7.44, 28.69], [4.86, 4.58, 28.93], [-0.89, 6.75, 31.44], [-3.34, 5.19, 32.66], [2.83, 2.82, 6.73], [0.94, 4.54, 6.94], [2.84, 2.26, 9.21], [-6.63, 5.12, 9.42], [2.84, 4.04, 12.25], [0.95, 2.34, 12.52], [-4.73, 4.62, 14.74], [0.95, 1.75, 15.01], [2.84, 2.82, 17.7], [0.95, 4.52, 17.97], [2.84, 2.23, 20.2], [-6.62, 5.1, 20.46], [2.84, 4.04, 23.15], [0.95, 2.34, 23.42], [-4.73, 4.62, 25.65], [0.95, 1.75, 25.92], [2.78, 3.06, 28.54], [0.95, 4.69, 28.92], [2.83, 2.15, 30.99], [0.72, 0.64, 31.66], [2.83, 7.39, 6.73], [-6.63, 4.54, 6.94], [2.84, 6.83, 9.21], [0.94, 5.12, 9.42], [-4.73, 4.04, 12.25], [0.95, 6.91, 12.52], [2.84, 4.62, 14.74], [0.95, 6.33, 15.01], [2.84, 7.39, 17.7], [-6.62, 4.52, 17.97], [2.84, 6.81, 20.2], [0.95, 5.1, 20.46], [-4.73, 4.04, 23.15], [0.95, 6.91, 23.42], [2.84, 4.62, 25.65], [0.95, 6.33, 25.92], [-4.64, 3.21, 28.33], [-6.68, 4.63, 29.0], [2.77, 6.72, 30.95], [1.8, 5.16, 32.65], [-0.95, 2.82, 6.73], [-2.84, 4.54, 6.94], [-0.95, 2.26, 9.21], [4.73, 5.12, 9.42], [-0.95, 4.04, 12.25], [-2.84, 2.34, 12.52], [6.62, 4.62, 14.74], [-2.84, 1.75, 15.01], [-0.95, 2.82, 17.7], [-2.84, 4.52, 17.97], [-0.95, 2.23, 20.2], [4.73, 5.1, 20.46], [-0.95, 4.04, 23.15], [-2.84, 2.34, 23.42], [6.62, 4.62, 25.65], [-2.84, 1.75, 25.92], [-0.9, 3.26, 28.12], [-2.78, 4.69, 28.96], [-0.95, 2.69, 31.22], [4.87, 5.47, 31.25], [-3.27, 5.25, 44.2], [-3.25, 2.47, 44.47], [1.8, 8.03, 44.47], [0.68, 7.28, 42.21], [-6.02, 5.25, 42.27], [-4.37, 3.22, 42.21], [-3.27, 5.24, 39.86], [-3.27, 2.19, 40.08], [-5.8, 3.74, 40.08], [0.36, 7.75, 37.87], [-5.63, 5.25, 37.76], [2.89, 7.32, 37.87], [-3.27, 5.24, 35.9], [-3.27, 2.29, 35.61], [-5.87, 3.57, 35.63], [0.32, 7.88, 33.28], [-5.52, 5.21, 33.71], [2.86, 7.23, 33.45], [-0.75, 0.68, 44.2], [-0.73, 7.04, 44.47], [4.32, 3.46, 44.47], [3.2, 2.71, 42.21], [4.07, 5.25, 42.27], [-1.85, 7.8, 42.21], [-0.75, 0.67, 39.86], [-0.75, 6.76, 40.08], [4.29, 3.74, 40.08], [2.89, 3.18, 37.9], [4.49, 5.25, 37.77], [-2.15, 7.33, 37.84], [-0.74, 0.67, 35.72], [-0.72, 6.84, 35.6], [4.21, 3.61, 35.63], [2.88, 3.14, 33.29], [4.58, 5.19, 33.6], [-2.21, 7.2, 33.5], [1.78, 5.25, 44.2], [1.8, 2.47, 44.47], [-0.73, 3.46, 44.47], [-1.85, 2.71, 42.21], [-0.97, 5.25, 42.27], [0.67, 3.22, 42.21], [1.78, 5.24, 39.86], [1.77, 2.19, 40.08], [-0.75, 3.74, 40.08], [-2.16, 3.18, 37.86], [-0.57, 5.25, 37.78], [0.36, 2.75, 37.84], [1.79, 5.25, 35.84], [1.78, 2.35, 35.62], [-0.79, 3.67, 35.59], [-2.18, 3.2, 33.36], [-0.43, 5.23, 33.47], [0.32, 2.61, 33.46]], "relaxed_positions_A": [[-0.95, 7.39, 6.73], [4.73, 4.54, 6.94], [-0.95, 6.83, 9.21], [-2.84, 5.12, 9.42], [6.62, 4.04, 12.25], [-2.84, 6.91, 12.52], [-0.95, 4.62, 14.74], [-2.84, 6.33, 15.01], [-0.95, 7.39, 17.7], [4.73, 4.52, 17.97], [-0.95, 6.81, 20.2], [-2.84, 5.1, 20.46], [6.62, 4.04, 23.15], [-2.84, 6.91, 23.42], [-0.95, 4.62, 25.65], [-2.84, 6.33, 25.92], [-0.83, 7.41, 28.58], [4.85, 4.52, 28.94], [-0.87, 6.72, 31.41], [-3.49, 5.2, 32.61], [2.83, 2.82, 6.73], [0.94, 4.54, 6.94], [2.84, 2.26, 9.21], [-6.63, 5.12, 9.42], [2.84, 4.04, 12.25], [0.95, 2.34, 12.52], [-4.73, 4.62, 14.74], [0.95, 1.75, 15.01], [2.84, 2.82, 17.7], [0.95, 4.52, 17.97], [2.84, 2.23, 20.2], [-6.62, 5.1, 20.46], [2.84, 4.04, 23.15], [0.95, 2.34, 23.42], [-4.73, 4.62, 25.65], [0.95, 1.75, 25.92], [2.8, 3.02, 28.47], [0.93, 4.63, 28.83], [2.76, 2.11, 30.92], [0.65, 0.71, 31.67], [2.83, 7.39, 6.73], [-6.63, 4.54, 6.94], [2.84, 6.83, 9.21], [0.94, 5.12, 9.42], [-4.73, 4.04, 12.25], [0.95, 6.91, 12.52], [2.84, 4.62, 14.74], [0.95, 6.33, 15.01], [2.84, 7.39, 17.7], [-6.62, 4.52, 17.97], [2.84, 6.81, 20.2], [0.95, 5.1, 20.46], [-4.73, 4.04, 23.15], [0.95, 6.91, 23.42], [2.84, 4.62, 25.65], [0.95, 6.33, 25.92], [-4.66, 3.14, 28.27], [-6.68, 4.56, 28.88], [2.77, 6.73, 30.83], [1.78, 5.16, 32.59], [-0.95, 2.82, 6.73], [-2.84, 4.54, 6.94], [-0.95, 2.26, 9.21], [4.73, 5.12, 9.42], [-0.95, 4.04, 12.25], [-2.84, 2.34, 12.52], [6.62, 4.62, 14.74], [-2.84, 1.75, 15.01], [-0.95, 2.82, 17.7], [-2.84, 4.52, 17.97], [-0.95, 2.23, 20.2], [4.73, 5.1, 20.46], [-0.95, 4.04, 23.15], [-2.84, 2.34, 23.42], [6.62, 4.62, 25.65], [-2.84, 1.75, 25.92], [-0.92, 3.23, 27.99], [-2.8, 4.66, 28.85], [-1.05, 2.91, 31.23], [4.89, 5.57, 31.25], [-3.35, 5.24, 44.18], [-3.32, 2.46, 44.45], [1.72, 8.02, 44.45], [0.6, 7.27, 42.19], [-6.1, 5.24, 42.25], [-4.45, 3.22, 42.19], [-3.34, 5.23, 39.84], [-3.35, 2.18, 40.06], [-5.88, 3.73, 40.06], [0.49, 7.44, 37.85], [-5.94, 5.24, 37.7], [3.03, 7.62, 37.88], [-3.32, 5.21, 35.89], [-3.37, 2.31, 35.6], [-5.92, 3.5, 35.61], [0.25, 7.93, 33.23], [-5.6, 5.22, 33.75], [2.78, 7.24, 33.4], [-0.82, 0.67, 44.18], [-0.8, 7.03, 44.45], [4.25, 3.45, 44.45], [3.12, 2.7, 42.19], [4.0, 5.24, 42.25], [-1.92, 7.79, 42.19], [-0.82, 0.66, 39.84], [-0.83, 6.75, 40.06], [4.22, 3.73, 40.06], [3.03, 2.86, 37.9], [4.2, 5.24, 37.7], [-2.02, 7.62, 37.84], [-0.81, 0.68, 35.69], [-0.79, 6.89, 35.56], [4.16, 3.51, 35.59], [2.84, 3.15, 33.24], [4.54, 5.19, 33.58], [-2.26, 7.19, 33.42], [1.7, 5.24, 44.18], [1.72, 2.46, 44.45], [-0.8, 3.45, 44.45], [-1.92, 2.7, 42.19], [-1.05, 5.24, 42.25], [0.6, 3.22, 42.19], [1.7, 5.23, 39.84], [1.7, 2.18, 40.06], [-0.83, 3.73, 40.06], [-2.02, 2.86, 37.84], [-0.86, 5.24, 37.71], [0.49, 3.04, 37.83], [1.73, 5.25, 35.8], [1.73, 2.4, 35.61], [-0.77, 3.62, 35.56], [-2.27, 3.25, 33.39], [-0.46, 5.23, 33.44], [0.29, 2.64, 33.33]], "largest_force_eV_per_A": 0.07}, "notes_on_the_results": {"warnings": ["The joined cell has rearranged, moving an atom of Ge in GeSe by 1.5 Å, and another search could end elsewhere.", "The calculated cell of GeSe differs in shape from its measured one by over 5%, so the fit and the strains may not be the real crystal's.", "In the joined cell, through much of the slab of ThIr₅, some distances between neighbours have changed by about 0.3 Å beyond any strain, so it may no longer have the structure that is named."]}, "run_times": ["structure search with the learned potential PET-MAD and D3 (134 atoms): 264 s on 16 vCPUs (AMD EPYC).", "r²SCAN+rVV10 potentials and edges of a bulk crystal in our DFT code (8 atoms): 7 s on 16 vCPUs (AMD EPYC).", "HSE06 band edges of a bulk crystal in our DFT code (8 atoms): 10 s on 16 vCPUs (AMD EPYC).", "r²SCAN+rVV10 relaxation of a slab in our DFT code, 6 runs (54 to 134 atoms): 66 to 914 s each on 16 vCPUs (AMD EPYC, Intel Xeon).", "r²SCAN+rVV10 single point of a slab in our DFT code, 2 runs (134 atoms): 223 to 297 s each on 60 vCPUs (AMD EPYC, Intel Xeon).", "r²SCAN+rVV10 single point of a slab in our DFT code, 3 runs (54 to 80 atoms): 42 to 101 s each on 16 vCPUs (AMD EPYC)."]}